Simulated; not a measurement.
{"formula": "AgAlTe2", "space_group": "I-42d", "property": "Bader charges", "method": {"name": "r²SCAN+rVV10, with Bader's analysis of the density", "program": "our DFT code", "known_error": "In our tests on over 100 crystals, our DFT code's and VASP's mean charges of an element differed by 0.01 e in the median, and by about 0.3 e at most, in perchlorates, where our DFT code's match a calculation with all the electrons."}, "notes": ["A Bader charge is not an oxidation state: in a salt it's usually smaller, and in an alloy it also counts how the atoms share the space.", "Our own script averages the atoms' charges, and gives any maximum of the density on a bond between two like atoms of a non-metal or metalloid to those atoms.", "The values leave out spin–orbit coupling.", "The remaining notes are on the crystal's structure and ground state.", "r²SCAN+rVV10 puts Cu's and Ag's filled d levels too high, so such a compound's gap is typically 0.6 to 1.1 eV too narrow, and can close.", "With spin–orbit coupling a gap in r²SCAN+rVV10 is usually too narrow, so it needn't be nearer the real one than the gap without."], "structure": {"cell": {"a": 6.346, "c": 12.017}, "sites": [["Ag", "4a", 0, 0, 0], ["Al", "4b", 0, 0, 0.5], ["Te", "8d", 0.2708, 0.25, 0.125]], "relaxed_in": "r²SCAN+rVV10", "starting_structure": "a measured one from the Crystallography Open Database"}, "values": {"mean_charges_e": {"Ag": 0.16, "Al": 2.0, "Te": -1.08}, "mean_basin_volumes_Å3": {"Ag": 25.0, "Al": 8.5, "Te": 43.8}}, "ground_state": {"method": "r²SCAN+rVV10", "program": "our DFT code", "energy_above_hull_meV_per_atom": 0, "magnetic_order": "none"}, "run_times": {"this_property": ["Our DFT code, r²SCAN+rVV10 single point with Bader charges (8 atoms, 147 k-points): 26 s on 4 vCPUs (AMD EPYC)."]}}